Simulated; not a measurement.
{"formula": "Sc4Ir2Ag", "space_group": "R-3m", "property": "Bader charges", "method": {"name": "r²SCAN, with Bader's analysis of the density", "program": "our DFT code", "known_error": "In our tests on over 100 crystals, our DFT code's and VASP's mean charges of an element differed by 0.01 e in the median, and by about 0.3 e at most, in perchlorates, where our DFT code's match a calculation with all the electrons."}, "notes": ["A Bader charge is not an oxidation state: in a salt it's usually smaller, and in an alloy it also counts how the atoms share the space.", "Our own script averages the atoms' charges, and gives any maximum of the density on a bond between two like atoms of a non-metal or metalloid to those atoms.", "Electrons between the atoms, as in an electride, count as an atom's unless the density has a maximum there.", "The values leave out spin–orbit coupling."], "structure": {"cell": {"a": 4.603, "c": 22.129}, "sites": [["Sc", "6c", 0, 0, 0.1302], ["Sc", "6c", 0, 0, 0.3816], ["Ir", "6c", 0, 0, 0.2518], ["Ag", "3a", 0, 0, 0]], "relaxed_in": "r²SCAN", "starting_structure": "a calculated one from the Alexandria database"}, "values": {"mean_charges_e": {"Sc": 1.54, "Ir": -2.61, "Ag": -0.95}, "mean_basin_volumes_Å3": {"Sc": 11.5, "Ir": 34.0, "Ag": 21.3}}, "ground_state": {"method": "r²SCAN", "program": "our DFT code", "energy_above_hull_meV_per_atom": 7, "magnetic_order": "none"}, "run_times": {"this_property": ["Our DFT code, r²SCAN single point with Bader charges (7 atoms, 864 k-points): 20 s on 4 vCPUs (AMD EPYC)."]}}